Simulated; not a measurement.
{"formula": "Ca2Ir3Ge5", "space_group": "Ibam", "property": "orbital make-up of the electronic states", "method": {"name": "r²SCAN, with Löwdin's projections of the states", "program": "our DFT code", "known_error": "In our tests on 61 crystals, our DFT code and VASP agreed within 0.05 eV on a centre and 1 point on a share nine times in ten, but another choice of orbitals often changes a share by 10 to 60% of itself, and typically moves a centre by 0.1 eV, or by 0.3 for an early metal's d and 0.7 for a metal's p."}, "notes": ["Our DFT code projects the states on free atoms' orbitals, made orthogonal by Löwdin's method, and our own script averages over energy, so counts and shares are approximate.", "A shell's centre is the mean energy of the middle 80% of its filled states, over all its element's atoms, and its marks are the means around their 10% and 90% points. Its count includes its share of the bonds, so a formally empty shell has one too.", "Energies are from the Fermi level, and states are counted down to −12 eV, or −17 for Ge 4s and Ge 4p. A shell may have gaps between its marks, so its centre is a mean and needn't be a level. Weight in a distant band can pull a mark far out, and the centre too.", "Densities of states are of both spins, and are converged to about 5%, except beside narrow peaks and in dips. Those at the Fermi level are averaged over about 0.1 eV, so beside a steep edge they take in its tail.", "The rest of the states lies in shells that aren't named, such as most elements' outer s, or in no orbital, as between the atoms. Most metals' empty p shells aren't projected on, so their neighbours' counts and shares take in part of that weight.", "The empty d shell of Ca is projected on for the shares, and not for the counts.", "The d shell of Ca is wide enough to take in part of the neighbours' states, so its weight at the Fermi level can be too high.", "These states are calculated without spin–orbit coupling, which would split Ir 5d."], "values": {"filled_shells": {"Ir 5d": {"electrons_per_atom": 8.2, "centre_eV": -3.21, "lower_mark_eV": -5.6, "upper_mark_eV": -1.3}, "Ge 4s": {"electrons_per_atom": 1.5, "centre_eV": -9.21, "lower_mark_eV": -11.8, "upper_mark_eV": -3.5}, "Ge 4p": {"electrons_per_atom": 2.9, "centre_eV": -3.9, "lower_mark_eV": -7.8, "upper_mark_eV": -0.9}}, "states_at_the_fermi_level_per_eV_per_atom": 0.34, "mean_states_per_eV_per_atom_in_ranges_from_the_fermi_level": {"−1.5 to 0 eV": 0.43, "−0.3 to 0 eV": 0.38, "0 to 0.3 eV": 0.35, "0 to 1.5 eV": 0.31}, "shares_at_the_fermi_level_percent": {"Ge 4p": 40, "Ir 5d": 33, "Ca 3d": 13, "Ge 4s": 6, "the rest": 8}, "states_at_the_fermi_level_per_eV_per_atom_of_its_element": {"Ca 3d": 0.23, "Ir 5d": 0.37, "Ge 4s": 0.04, "Ge 4p": 0.27}}, "structure": {"cell": {"a": 10.086, "b": 12.151, "c": 5.906}, "sites": [["Ca", "8j", 0.229, 0.3635, 0], ["Ir", "4a", 0, 0, 0.25], ["Ir", "8j", 0.1042, 0.6424, 0], ["Ge", "4b", 0.5, 0, 0.25], ["Ge", "8g", 0, 0.2182, 0.25], ["Ge", "8j", 0.1658, 0.0958, 0]], "relaxed_in": "r²SCAN", "starting_structure": "a calculated one from the Alexandria database"}, "ground_state": {"method": "r²SCAN", "program": "our DFT code", "energy_above_hull_meV_per_atom": 3, "magnetic_order": "none"}, "notes_on_the_results": {"notes": ["Within 1.5 eV of the Fermi level the density of states, per eV and atom and averaged over about 0.1 eV, is highest (0.63) at −1.40 eV. Within 1.5 eV of the Fermi level it is lowest (0.14) at +1.20 eV."]}, "run_times": {"this_property": ["Our DFT code, r²SCAN single point with density of states, 2 runs (20 atoms, 7×7×7 k-mesh, 13×13×13 k-mesh for the density of states): 2.8 to 4.4 min each on 16 vCPUs (Intel Xeon).", "Of these, the runs added for the analysis of the shells (methods run: r²SCAN) used 70 vCPU-minutes.", "Of these, the runs added for the analysis of the Fermi level (methods run: r²SCAN) used 45 vCPU-minutes.", "A calculation may also rest on runs that weren't added for it."]}}